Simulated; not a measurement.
{"material": "amorphous SiO₂/largely crystalline HfO₂ with an oxide layer of 75% In and 25% Lu", "family": "dipole layers between amorphous silica and largely crystalline hafnia", "design": {"dopant": "In", "codopant": "Lu", "share": 25}, "added_cations_1e14_per_cm2": {"In": 5.44, "Lu": 1.81}, "method": "Learned potentials made this structure. NEP89 quenched the two films, and PET-MAD relaxed them, and then, with every mass set to 25 u, melted the middle of the stack at 5000 K, held it at 3200 K for 4.5 ps, cooled it to 1400 K in 9 ps and then to 100 K, and relaxed it. r²SCAN at 500 eV (PAW, Γ point, dipole correction) then relaxed it for up to 12 steps, towards 0.12 eV/Å. Atoms tagged 0 stayed where the potentials put them, and those tagged 2 moved as one body. The undoped stacks' and crystalline oxides' values were calculated beforehand in the DFT code, with the same PAW files. A threshold shift is the vacuum step of a blank, which is the same stack with a layer of HfO₂, less this stack's.", "check_against_measurements": "This method missed its check: for six elements, differences between mean shifts were 0.32 V off, where 0.25 was allowed and predicting no change gives 0.44. That supports a large change's direction, and not its size. The other quantities are unchecked. No measured shift was compared for In. No measured shift was compared for Lu.", "limits": "There is no silicon channel, gate metal or fixed charge, and the layer was put at the interface by hand. The potentials have no explicit long-range electrostatics. PET-MAD's energies favour large dipoles more than r²SCAN's do, so it probably exaggerates differences between layers. The slab's free faces can set its gap. The melt's height is fixed by an assumed volume for each oxide, which the added thickness mostly repeats.", "note": "This is one small glass. Its step scatters from glass to glass by 0.6 to 1.2 V, depending on the layer, so only the mean of many is a prediction. A state's shares are as the DFT code divides it among the atoms, and another division would give other shares.", "zero_of_the_shifts": "The blank only adds HfO₂ to HfO₂, which should shift nothing, yet its vacuum step lies 0.26 ± 0.05 V from that of the stack with no layer, for an unknown cause. So the zero of these shifts is unsure by about that much, and those from the blank were mostly more negative than the measured ones. This layer's mean shift is negative from the blank and positive from the stack with no layer, so the calculation doesn't show which way it moves a threshold.", "threshold_shift_of_all_cells_V": {"mean": -0.205, "standard_error": 0.072, "cells": 127, "mean_from_the_stack_with_no_layer": 0.057}, "r2SCAN": {"vacuum_step_hafnia_less_silica_eV": -0.334, "slab_gap_eV": 2.616, "highest_filled_state_shares": {"O": 0.95, "Si": 0.0, "Hf": 0.05, "Lu": 0.0, "In": 0.0}, "lowest_empty_state_shares": {"O": 0.52, "Si": 0.04, "Hf": 0.04, "Lu": 0.0, "In": 0.4}, "threshold_shift_V": -1.306, "largest_force_left_eV_per_angstrom": 0.28, "dopants": {"In": {"effective_coordination_number": 4.5, "oxygen_bond_angstrom": 2.106, "share_of_its_oxygens_on_Si": 0.5, "share_of_its_oxygens_on_Hf": 0.58}, "Lu": {"effective_coordination_number": 4.68, "oxygen_bond_angstrom": 2.168, "share_of_its_oxygens_on_Si": 0.67, "share_of_its_oxygens_on_Hf": 0.33}}, "Si_O_Si_bridges": 40, "oxygens_on_one_Si": 16, "O_O_bonds": 0}, "HSE06_on_that_structure": {"vacuum_step_hafnia_less_silica_eV": -0.415, "slab_gap_eV": 3.659}, "structure_from_the_learned_potentials": {"cell_angstrom": [10.5, 10.5, 29.0], "elements": "O O Si O Si O Si O O O O Si O Si O O Si O O O O O O Si O O O O Si O O O Si Si Si O O Si O O Si O Si O O Si Si O O Si O Si Si O Si Si O O O O O O O O O O O Si O O Si Si O O Hf Hf O O O Hf Hf O O O O Hf Hf O Hf O Hf Hf O O O O O O O Hf Hf O O O O O O O O O Hf Hf O O O Hf Hf O O Hf O Hf O O O O Hf O Hf Hf O Hf Hf O O O O O Hf O Hf O O O O O Lu O In O O In O In O O O In Lu O O O In In", "tags": "00001100111011010101000000110000100001011011001110101111010001100100101011122122111212212221211121221111211112211212122221222111222112221212122111111111111111111111", "positions_angstrom": [[2.664, 7.051, 7.475], [5.564, 3.476, 7.946], [6.219, 0.589, 6.976], [2.446, 10.055, 8.886], [4.841, 2.269, 11.548], [9.711, 0.056, 9.174], [6.163, 3.412, 6.446], [1.375, 8.033, 5.442], [2.888, 9.773, 13.198], [6.404, 7.048, 9.971], [9.782, 7.226, 13.062], [8.824, 4.387, 7.264], [5.007, 6.613, 12.186], [7.782, 2.829, 11.748], [7.292, 1.156, 8.088], [5.53, 5.489, 15.089], [5.41, 6.345, 5.952], [3.858, 7.153, 9.811], [6.736, 7.254, 5.643], [0.763, 8.965, 10.478], [0.376, 8.959, 7.694], [8.032, 5.595, 7.944], [9.531, 3.603, 8.504], [0.558, 3.048, 8.526], [3.46, 4.846, 8.525], [6.916, 9.828, 6.242], [5.695, 0.205, 15.994], [3.976, 0.914, 11.439], [0.179, 8.973, 6.095], [4.008, 6.889, 5.258], [3.392, 2.081, 8.546], [5.607, 4.732, 5.628], [0.346, 3.47, 11.59], [7.649, 8.38, 6.434], [3.836, 6.4, 8.402], [9.908, 4.815, 6.123], [5.872, 1.86, 5.979], [5.927, 9.541, 14.817], [5.21, 6.528, 7.551], [8.881, 6.647, 10.215], [9.82, 1.478, 13.545], [7.77, 8.082, 8.044], [5.084, 7.448, 10.843], [9.242, 3.886, 11.563], [9.162, 8.438, 5.796], [3.307, 0.58, 7.924], [7.78, 6.811, 9.075], [5.349, 0.052, 13.543], [0.434, 2.142, 12.513], [0.934, 4.253, 6.018], [4.538, 2.856, 13.094], [4.21, 3.451, 8.81], [8.501, 1.051, 9.155], [9.984, 2.163, 15.0], [0.779, 9.666, 9.081], [4.215, 10.082, 12.349], [0.987, 2.714, 5.396], [4.439, 3.399, 10.447], [1.383, 4.032, 7.547], [1.86, 5.415, 5.384], [4.829, 0.07, 7.672], [0.945, 3.062, 10.089], [8.446, 2.006, 10.364], [2.594, 0.757, 6.469], [7.766, 3.491, 6.464], [6.946, 4.286, 12.123], [0.278, 0.039, 5.589], [2.464, 6.873, 5.855], [4.916, 8.997, 11.365], [0.528, 1.597, 7.778], [7.095, 5.357, 15.551], [1.073, 1.298, 6.248], [4.982, 5.295, 17.924], [1.906, 9.88, 16.426], [9.017, 5.195, 19.651], [2.58, 8.659, 23.321], [1.11, 8.662, 21.928], [4.835, 1.597, 18.212], [9.081, 8.67, 21.72], [2.582, 1.657, 23.32], [9.247, 8.591, 19.568], [10.281, 1.777, 17.82], [7.715, 9.429, 18.556], [1.435, 10.41, 23.742], [10.389, 10.229, 19.931], [2.582, 5.155, 23.318], [10.498, 3.408, 22.205], [2.158, 1.745, 18.179], [7.835, 5.161, 23.305], [3.88, 6.908, 23.691], [5.244, 6.91, 22.215], [3.526, 1.643, 19.658], [3.878, 10.408, 23.696], [8.327, 1.955, 13.033], [10.364, 6.867, 20.047], [5.017, 8.657, 18.029], [9.081, 1.66, 21.723], [10.284, 5.042, 18.015], [1.113, 5.158, 21.922], [5.242, 10.409, 22.218], [3.622, 5.171, 19.599], [4.553, 3.246, 16.242], [5.077, 10.372, 20.052], [4.965, 3.468, 19.924], [3.827, 8.663, 21.735], [7.49, 4.211, 18.937], [4.955, 6.845, 20.107], [7.223, 1.67, 17.699], [7.287, 3.868, 16.19], [6.357, 8.66, 21.922], [5.246, 3.408, 22.215], [0.942, 3.351, 18.569], [10.252, 3.556, 20.122], [6.359, 1.658, 21.928], [1.062, 4.761, 12.194], [0.0, 6.91, 22.204], [3.751, 8.577, 19.641], [9.132, 6.913, 23.673], [6.689, 10.407, 23.74], [7.834, 8.661, 23.307], [9.085, 5.161, 21.72], [3.704, 5.17, 16.189], [1.434, 3.41, 23.742], [9.13, 10.412, 23.683], [3.831, 1.656, 21.734], [2.538, 6.978, 19.18], [0.965, 0.05, 18.131], [0.035, 8.489, 17.897], [7.836, 1.658, 23.311], [10.496, 10.412, 22.208], [3.879, 3.405, 23.691], [2.808, 8.646, 15.188], [6.099, 10.464, 18.179], [6.359, 5.161, 21.921], [6.69, 3.413, 23.736], [1.437, 6.907, 23.736], [2.452, 3.495, 19.964], [9.129, 3.411, 23.676], [0.994, 6.679, 17.651], [3.831, 5.155, 21.735], [5.99, 3.315, 18.045], [1.113, 1.66, 21.926], [6.691, 6.911, 23.735], [7.911, 6.932, 19.528], [6.38, 1.934, 11.448], [7.457, 6.578, 16.579], [8.904, 7.559, 15.044], [7.411, 9.033, 14.743], [4.918, 1.818, 14.901], [2.733, 7.011, 16.428], [2.545, 10.165, 19.421], [8.767, 2.343, 16.566], [3.013, 4.996, 14.354], [6.307, 6.996, 18.326], [10.068, 10.388, 13.518], [4.774, 8.448, 14.985], [0.171, 6.48, 15.775], [4.935, 4.913, 13.139], [0.648, 8.935, 12.525], [8.04, 5.724, 14.285], [1.765, 7.693, 13.832], [2.34, 4.761, 17.712], [8.508, 5.834, 12.079], [1.063, 5.79, 13.951]]}, "structure_after_r2SCAN": {"cell_angstrom": [10.5, 10.5, 29.0], "elements": "O O Si O Si O Si O O O O Si O Si O O Si O O O O O O Si O O O O Si O O O Si Si Si O O Si O O Si O Si O O Si Si O O Si O Si Si O Si Si O O O O O O O O O O O Si O O Si Si O O Hf Hf O O O Hf Hf O O O O Hf Hf O Hf O Hf Hf O O O O O O O Hf Hf O O O O O O O O O Hf Hf O O O Hf Hf O O Hf O Hf O O O O Hf O Hf Hf O Hf Hf O O O O O Hf O Hf O O O O O Lu O In O O In O In O O O In Lu O O O In In", "tags": "00001100111011010101000000110000100001011011001110101111010001100100101011122122111212212221211121221111211112211212122221222111222112221212122111111111111111111111", "positions_angstrom": [[2.664, 7.051, 7.475], [5.564, 3.476, 7.946], [6.219, 0.589, 6.976], [2.446, 10.055, 8.886], [5.123, 2.16, 11.406], [9.695, -0.06, 9.139], [6.163, 3.412, 6.446], [1.375, 8.033, 5.442], [3.304, 9.645, 13.07], [6.467, 6.814, 9.933], [10.282, 7.128, 12.918], [8.824, 4.387, 7.264], [4.959, 6.498, 12.1], [8.064, 2.759, 11.644], [7.292, 1.156, 8.088], [6.092, 5.304, 14.796], [5.41, 6.345, 5.952], [3.898, 7.172, 9.787], [6.736, 7.254, 5.643], [0.813, 8.918, 10.469], [0.376, 8.959, 7.694], [8.032, 5.595, 7.944], [9.531, 3.603, 8.504], [0.558, 3.048, 8.526], [3.46, 4.846, 8.525], [6.916, 9.828, 6.242], [6.457, -0.116, 15.663], [4.301, 0.787, 11.273], [0.179, 8.973, 6.095], [4.008, 6.889, 5.258], [3.392, 2.081, 8.546], [5.607, 4.732, 5.628], [0.618, 3.294, 11.548], [7.649, 8.38, 6.434], [3.836, 6.4, 8.402], [9.908, 4.815, 6.123], [5.872, 1.86, 5.979], [6.488, 9.254, 14.447], [5.21, 6.528, 7.551], [9.012, 6.706, 10.129], [10.066, 1.361, 13.486], [7.77, 8.082, 8.044], [5.183, 7.324, 10.778], [9.551, 3.804, 11.58], [9.162, 8.438, 5.796], [3.307, 0.58, 7.924], [7.842, 6.794, 9.054], [5.855, -0.142, 13.272], [0.631, 1.884, 12.323], [0.934, 4.253, 6.018], [4.989, 2.662, 12.978], [4.21, 3.451, 8.81], [8.52, 0.969, 9.137], [10.333, 2.226, 14.81], [0.788, 9.636, 9.085], [4.6, 9.977, 12.195], [0.987, 2.714, 5.396], [4.568, 3.344, 10.421], [1.383, 4.032, 7.547], [1.86, 5.415, 5.384], [4.829, 0.07, 7.672], [1.103, 2.982, 10.011], [8.765, 2.013, 10.26], [2.594, 0.757, 6.469], [7.766, 3.491, 6.464], [7.245, 4.217, 11.962], [0.278, 0.039, 5.589], [2.464, 6.873, 5.855], [5.261, 8.89, 11.198], [0.528, 1.597, 7.778], [7.65, 5.087, 15.237], [1.073, 1.298, 6.248], [5.718, 4.961, 17.648], [2.476, 9.602, 16.133], [9.764, 4.744, 19.307], [3.396, 8.242, 22.978], [1.926, 8.245, 21.584], [5.506, 1.199, 17.844], [9.897, 8.253, 21.377], [3.398, 1.24, 22.977], [9.956, 8.167, 19.237], [11.001, 1.436, 17.532], [8.37, 8.901, 18.199], [2.251, 9.993, 23.398], [11.076, 9.81, 19.629], [3.397, 4.738, 22.975], [11.314, 2.991, 21.862], [2.884, 1.33, 17.887], [8.651, 4.743, 22.962], [4.695, 6.491, 23.348], [6.06, 6.492, 21.872], [4.264, 1.191, 19.341], [4.694, 9.991, 23.353], [8.532, 1.805, 12.934], [11.152, 6.416, 19.577], [5.677, 8.322, 17.66], [9.897, 1.242, 21.38], [10.971, 4.544, 17.629], [1.929, 4.741, 21.579], [6.058, 9.992, 21.874], [4.386, 4.806, 19.3], [5.172, 2.967, 16.011], [5.842, 9.987, 19.705], [5.804, 3.097, 19.597], [4.643, 8.246, 21.392], [8.422, 3.668, 18.34], [5.736, 6.483, 19.784], [7.913, 1.293, 17.39], [7.764, 3.56, 15.784], [7.172, 8.243, 21.578], [6.061, 2.991, 21.872], [1.751, 2.957, 18.261], [11.06, 3.168, 19.801], [7.175, 1.24, 21.585], [1.484, 4.494, 12.116], [0.816, 6.492, 21.86], [4.482, 8.208, 19.311], [9.948, 6.495, 23.33], [7.504, 9.99, 23.396], [8.65, 8.244, 22.964], [9.9, 4.744, 21.377], [4.355, 4.903, 15.946], [2.25, 2.992, 23.398], [9.946, 9.995, 23.34], [4.647, 1.239, 21.391], [3.29, 6.597, 18.944], [1.62, -0.286, 17.85], [0.691, 8.143, 17.578], [8.652, 1.241, 22.968], [11.312, 9.995, 21.865], [4.695, 2.988, 23.348], [3.373, 8.352, 14.956], [6.833, 10.114, 17.808], [7.175, 4.743, 21.578], [7.505, 2.996, 23.393], [2.253, 6.49, 23.393], [3.279, 3.075, 19.639], [9.945, 2.994, 23.333], [1.643, 6.3, 17.471], [4.646, 4.738, 21.391], [6.62, 2.934, 17.701], [1.928, 1.243, 21.583], [7.506, 6.494, 23.391], [8.649, 6.455, 19.265], [6.666, 1.884, 11.178], [8.078, 6.256, 16.305], [9.485, 7.358, 14.907], [7.913, 8.627, 14.25], [5.863, 1.651, 14.64], [3.342, 6.73, 16.221], [3.251, 9.769, 19.126], [9.454, 2.441, 16.616], [3.514, 4.745, 14.187], [7.044, 6.736, 18.052], [10.346, 10.273, 13.574], [5.31, 8.206, 14.639], [0.746, 6.202, 15.608], [5.316, 4.742, 12.885], [1.047, 8.911, 12.506], [8.655, 5.492, 14.042], [2.235, 7.502, 13.629], [3.046, 4.453, 17.482], [8.934, 5.798, 11.953], [1.591, 5.58, 13.799]]}, "run_times": ["melt and quench of 2 cells with the learned potential PET-MAD, 64 runs (164 atoms): 2,206 to 5,253 s each on 4 vCPUs (AMD EPYC, Intel Xeon).", "r²SCAN relaxation, 128 runs (164 atoms): 121 to 874 s each on 16 vCPUs (AMD EPYC, Intel Xeon).", "HSE06 single point, 4 runs (164 atoms): 380 to 559 s each on 16 vCPUs (AMD EPYC)."]}